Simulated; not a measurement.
{"series": "the step H in the O vacancy → the vacancy + H on a nearby anion, in a cell of charge +1, at the O vacancy of ZnO in a stack of amorphous Al₂O₃ on ZnO(11-20), by its depth at interface 1, ZnO(11-20) under amorphous Al₂O₃", "what_changes": "its depth, and with it the local bonds and strain, which differ from site to site", "about": "These values are gathered from the members' own records, and the series may have further members that aren't given here. A pair of members is compared in the methods that have both. The methods disagree on it if two put it in opposite orders, each by more than any stated margin, and it's otherwise too close to tell if one is within that margin. Signs are counted likewise. A percentage is null where the mean size is within the margin. Agreement between methods doesn't show that they're right.", "quantities": [{"quantity": "the barrier from the start, in eV", "methods_and_checks": ["Plane-wave PAW DFT, with waves that fade out about a cutoff of 510 eV and end at 561, the one k-point (¼, ¼, ¼) and 0.01 eV of Gaussian smearing. A learned potential proposed each route, and r²SCAN and HSE06 each relaxed its ends and its elastic band, unless a member's note says otherwise. The other hybrids are single points on HSE06's path, and the other functionals on r²SCAN's. Each member has its own lowest route, so the partner atoms can differ, as well as what the series changes. A route has a start and an end. Each is this route's own local minimum, with the reactants or the products side by side, and their lowest form can lie well under it. Against 10 measured activation energies of H₂'s reaction with dangling bonds and of the H's loss, with zero-point terms, HSE06 was 0.35 eV off on average (16% of their size). That missed our marks, but beat predicting no change between like cases. The others' mean misses were: HISS 0.36 eV (17%), r²SCAN 0.39 eV (18%). At the Si and Ge of a channel, its barriers counted from H₂ in the gas were on average 0.33 eV too low (21%), and its energies to free an H atom 0.48 eV too high (18%). Some of the measured barriers count from H₂ dissolved in the oxide, which could move that first error by 0.1 eV (6%) either way. Those are all in Si, SiGe, SiC or SiO₂, and no other material's, passivant's or step's energy was checked. On amorphous Al₂O₃ on ZnO(11-20): The disorder of so small a cell leaves a built-in field of about 0.7 V/nm in the film, in HSE06, which shifts its levels with depth."], "members": [{"member": "at a depth of 0.5 Å (O203, which was bonded to three Zn and one Al)", "note": "The two paths differ in whether Zn52–Zn62 changes, so some of the functionals' spread may come from that.", "HSE06": 1.78, "HISS": 2.02, "r²SCAN": 1.69}, {"member": "at a depth of 2.3 Å (O110, which was bonded to four Zn)", "note": "In r²SCAN another route's end, with the products placed otherwise, lies 0.72 eV under this one's, so the barrier from there is that much higher. The two paths differ in whether Zn47–H254 changes, so some of the functionals' spread may come from that.", "HSE06": 1.6, "HISS": 1.83, "r²SCAN": 1.51}, {"member": "at a depth of 3.8 Å (O96, which was bonded to four Zn)", "note": "In r²SCAN another route's end, with the products placed otherwise, lies 0.12 eV under this one's, so the barrier from there is that much higher. The two paths differ in whether Zn48–H254 and Zn52–H254 change, so some of the functionals' spread may come from that.", "HSE06": 2.03, "HISS": 2.32, "r²SCAN": 1.94}, {"member": "at a depth of 5.5 Å (O71, which was bonded to four Zn)", "note": "In r²SCAN another route's end, with the products placed otherwise, lies 0.30 eV under this one's, so the barrier from there is that much higher. The two paths differ in whether Zn30–H254, Zn33–Zn48 and Zn38–Zn48 change, so some of the functionals' spread may come from that.", "HSE06": 2.0, "HISS": 2.28, "r²SCAN": 1.88}], "agreement": {"margin": 0.05, "all methods": {"on_each_member's_sign": {"agree": 4, "disagree": 0}, "on_each_pair's_order": {"agree": 5, "disagree": 0, "too_close_to_tell": 1}}, "HISS against HSE06": {"on_each_member's_sign": {"agree": 4, "disagree": 0}, "on_each_pair's_order": {"agree": 5, "disagree": 0, "too_close_to_tell": 1}, "mean_difference": 0.26, "mean_absolute_difference_as_percent_of_the_mean_size": 14.0, "mean_absolute_difference_in_changes_between_members_as_percent_of_their_mean_size": 14.6}, "r²SCAN against HSE06": {"on_each_member's_sign": {"agree": 4, "disagree": 0}, "on_each_pair's_order": {"agree": 5, "disagree": 0, "too_close_to_tell": 1}, "mean_difference": -0.0975, "mean_absolute_difference_as_percent_of_the_mean_size": 5.3, "mean_absolute_difference_in_changes_between_members_as_percent_of_their_mean_size": 6.0}}}, {"quantity": "the reverse barrier, in eV", "methods_and_checks": ["Plane-wave PAW DFT, with waves that fade out about a cutoff of 510 eV and end at 561, the one k-point (¼, ¼, ¼) and 0.01 eV of Gaussian smearing. A learned potential proposed each route, and r²SCAN and HSE06 each relaxed its ends and its elastic band, unless a member's note says otherwise. The other hybrids are single points on HSE06's path, and the other functionals on r²SCAN's. Each member has its own lowest route, so the partner atoms can differ, as well as what the series changes. A route has a start and an end. Each is this route's own local minimum, with the reactants or the products side by side, and their lowest form can lie well under it. Against 10 measured activation energies of H₂'s reaction with dangling bonds and of the H's loss, with zero-point terms, HSE06 was 0.35 eV off on average (16% of their size). That missed our marks, but beat predicting no change between like cases. The others' mean misses were: HISS 0.36 eV (17%), r²SCAN 0.39 eV (18%). At the Si and Ge of a channel, its barriers counted from H₂ in the gas were on average 0.33 eV too low (21%), and its energies to free an H atom 0.48 eV too high (18%). Some of the measured barriers count from H₂ dissolved in the oxide, which could move that first error by 0.1 eV (6%) either way. Those are all in Si, SiGe, SiC or SiO₂, and no other material's, passivant's or step's energy was checked. On amorphous Al₂O₃ on ZnO(11-20): The disorder of so small a cell leaves a built-in field of about 0.7 V/nm in the film, in HSE06, which shifts its levels with depth."], "members": [{"member": "at a depth of 0.5 Å (O203, which was bonded to three Zn and one Al)", "note": "The two paths differ in whether Zn52–Zn62 changes, so some of the functionals' spread may come from that.", "HSE06": 0.75, "HISS": 0.81, "r²SCAN": 0.64}, {"member": "at a depth of 2.3 Å (O110, which was bonded to four Zn)", "note": "In r²SCAN another route's end, with the products placed otherwise, lies 0.72 eV under this one's, so the barrier from there is that much higher. The two paths differ in whether Zn47–H254 changes, so some of the functionals' spread may come from that.", "HSE06": 0.5, "HISS": 0.56, "r²SCAN": 0.4}, {"member": "at a depth of 3.8 Å (O96, which was bonded to four Zn)", "note": "In r²SCAN another route's end, with the products placed otherwise, lies 0.12 eV under this one's, so the barrier from there is that much higher. The two paths differ in whether Zn48–H254 and Zn52–H254 change, so some of the functionals' spread may come from that.", "HSE06": 1.25, "HISS": 1.34, "r²SCAN": 1.21}, {"member": "at a depth of 5.5 Å (O71, which was bonded to four Zn)", "note": "In r²SCAN another route's end, with the products placed otherwise, lies 0.30 eV under this one's, so the barrier from there is that much higher. The two paths differ in whether Zn30–H254, Zn33–Zn48 and Zn38–Zn48 change, so some of the functionals' spread may come from that.", "HSE06": 1.09, "HISS": 1.16, "r²SCAN": 1.0}], "agreement": {"margin": 0.05, "all methods": {"on_each_member's_sign": {"agree": 4, "disagree": 0}, "on_each_pair's_order": {"agree": 6, "disagree": 0}}, "HISS against HSE06": {"on_each_member's_sign": {"agree": 4, "disagree": 0}, "on_each_pair's_order": {"agree": 6, "disagree": 0}, "mean_difference": 0.07, "mean_absolute_difference_as_percent_of_the_mean_size": 7.8, "mean_absolute_difference_in_changes_between_members_as_percent_of_their_mean_size": 3.9}, "r²SCAN against HSE06": {"on_each_member's_sign": {"agree": 4, "disagree": 0}, "on_each_pair's_order": {"agree": 6, "disagree": 0}, "mean_difference": -0.085, "mean_absolute_difference_as_percent_of_the_mean_size": 9.5, "mean_absolute_difference_in_changes_between_members_as_percent_of_their_mean_size": 8.5}}}, {"quantity": "the reaction energy, in eV", "methods_and_checks": ["Plane-wave PAW DFT, with waves that fade out about a cutoff of 510 eV and end at 561, the one k-point (¼, ¼, ¼) and 0.01 eV of Gaussian smearing. A learned potential proposed each route, and r²SCAN and HSE06 each relaxed its ends and its elastic band, unless a member's note says otherwise. The other hybrids are single points on HSE06's path, and the other functionals on r²SCAN's. Each member has its own lowest route, so the partner atoms can differ, as well as what the series changes. A route has a start and an end. Each is this route's own local minimum, with the reactants or the products side by side, and their lowest form can lie well under it. Against 10 measured activation energies of H₂'s reaction with dangling bonds and of the H's loss, with zero-point terms, HSE06 was 0.35 eV off on average (16% of their size). That missed our marks, but beat predicting no change between like cases. The others' mean misses were: HISS 0.36 eV (17%), r²SCAN 0.39 eV (18%). At the Si and Ge of a channel, its barriers counted from H₂ in the gas were on average 0.33 eV too low (21%), and its energies to free an H atom 0.48 eV too high (18%). Some of the measured barriers count from H₂ dissolved in the oxide, which could move that first error by 0.1 eV (6%) either way. Those are all in Si, SiGe, SiC or SiO₂, and no other material's, passivant's or step's energy was checked. On amorphous Al₂O₃ on ZnO(11-20): The disorder of so small a cell leaves a built-in field of about 0.7 V/nm in the film, in HSE06, which shifts its levels with depth."], "members": [{"member": "at a depth of 0.5 Å (O203, which was bonded to three Zn and one Al)", "note": "The two paths differ in whether Zn52–Zn62 changes, so some of the functionals' spread may come from that.", "HSE06": 1.03, "HISS": 1.2, "r²SCAN": 1.05}, {"member": "at a depth of 2.3 Å (O110, which was bonded to four Zn)", "note": "In r²SCAN another route's end, with the products placed otherwise, lies 0.72 eV under this one's, so the barrier from there is that much higher. The two paths differ in whether Zn47–H254 changes, so some of the functionals' spread may come from that.", "HSE06": 1.1, "HISS": 1.27, "r²SCAN": 1.1}, {"member": "at a depth of 3.8 Å (O96, which was bonded to four Zn)", "note": "In r²SCAN another route's end, with the products placed otherwise, lies 0.12 eV under this one's, so the barrier from there is that much higher. The two paths differ in whether Zn48–H254 and Zn52–H254 change, so some of the functionals' spread may come from that.", "HSE06": 0.78, "HISS": 0.98, "r²SCAN": 0.74}, {"member": "at a depth of 5.5 Å (O71, which was bonded to four Zn)", "note": "In r²SCAN another route's end, with the products placed otherwise, lies 0.30 eV under this one's, so the barrier from there is that much higher. The two paths differ in whether Zn30–H254, Zn33–Zn48 and Zn38–Zn48 change, so some of the functionals' spread may come from that.", "HSE06": 0.91, "HISS": 1.13, "r²SCAN": 0.89}], "agreement": {"margin": 0.05, "all methods": {"on_each_member's_sign": {"agree": 4, "disagree": 0}, "on_each_pair's_order": {"agree": 5, "disagree": 0, "too_close_to_tell": 1}}, "HISS against HSE06": {"on_each_member's_sign": {"agree": 4, "disagree": 0}, "on_each_pair's_order": {"agree": 6, "disagree": 0}, "mean_difference": 0.19, "mean_absolute_difference_as_percent_of_the_mean_size": 19.9, "mean_absolute_difference_in_changes_between_members_as_percent_of_their_mean_size": 16.7}, "r²SCAN against HSE06": {"on_each_member's_sign": {"agree": 4, "disagree": 0}, "on_each_pair's_order": {"agree": 5, "disagree": 0, "too_close_to_tell": 1}, "mean_difference": -0.01, "mean_absolute_difference_as_percent_of_the_mean_size": 2.1, "mean_absolute_difference_in_changes_between_members_as_percent_of_their_mean_size": 18.5}}}]}